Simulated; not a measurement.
{"formula": "Ba3NiTa2O9", "space_group": "P-3m1", "property": "the electronic and static permittivities, Born charges and optical vibrations at Γ", "method": {"name": "the dielectric response, starting from the crystal as relaxed in PBE", "program": "our DFT code", "run_in": "PBE", "as_run": ["Our DFT code calculated the response to a field and the vibrations at Γ by perturbation theory in PBE, for the relaxed crystal, in its magnetic order and averaged over that order's domains."], "by_quantity": ["birefringence: PBE, of the electrons alone, at long wavelengths; in size", "refractive index: PBE, of the electrons alone, at long wavelengths"], "in_general": "Perturbation theory gives the electronic permittivity and, except in most magnets, the Born charges. Where it can't take the ground state's functional, another stands in. Harmonic vibrations give the ions' part. Against measurements, r²SCAN's electronic permittivity was typically 5% off (HSE06's 2%), at worst 31% high or 66% low, and the top frequency 3%. Across 120 crystals, r²SCAN's static permittivity was typically 4% off below 20, and 21% above. Our DFT code gives the electrons' response and force constants. A repeat uses VASP. Our own scripts take slopes where runs give only forces or Berry phases, impose symmetry and sum rules, find the modes, and apply Gonze and Lee's formulas."}, "notes": ["Our DFT code calculated the response to a field and the vibrations at Γ by perturbation theory in PBE, for the relaxed crystal, in its magnetic order and averaged over that order's domains."], "values": {"electronic_permittivity": 5.36, "static_permittivity": 31.9, "refractive_index": 2.315, "birefringence": 0.008, "lowest_optical_vibration_at_Γ_in_cm⁻¹": 90, "highest_vibration_at_Γ_without_the_longitudinal_shift_in_cm⁻¹": 774, "highest_vibration_at_Γ_with_the_longitudinal_shift_in_cm⁻¹": 774}, "structure": {"cell": {"a": 5.797, "c": 7.134}, "sites": [["Ba", "1a", 0, 0, 0], ["Ba", "2d", "1/3", "2/3", 0.3391], ["Ni", "1b", 0, 0, 0.5], ["Ta", "2d", "1/3", "2/3", 0.8232], ["O", "3e", 0.5, 0, 0], ["O", "6i", 0.1712, 0.8288, 0.6749]], "relaxed_in": "PBE", "starting_structure": "a measured one from the Crystallography Open Database"}, "notes_on_the_results": {"notes": ["Electronic permittivity ε∞, with the ions held: 5.37 in the plane of a and b and 5.34 along c, with a mean of 5.36. Well below the gap and above the vibrations, the mean gives a refractive index of 2.315, and the birefringence is 0.008, with the lower index for a field along c.", "Born charges in e, as means over directions: Ba1 +2.82 (principal values +2.49, +2.98 and +2.98), Ba2 +2.83, Ni +2.36, Ta +6.94, O1 −3.08 (principal values −5.43, −1.92 and −1.87), O2 −2.58 (principal values −4.07, −1.85 and −1.83).", "Static permittivity, with the ions free and the cell held: 34.0 in the plane of a and b and 27.7 along c, with a mean of 31.9. Of the 26.5 that the ions add to the mean, 7.44 comes from the vibration at 216 cm⁻¹ (kinetic energy 61% O and 37% Ni), 4.84 from that at 207 cm⁻¹ (43% O, 28% Ta and 27% Ni) and 3.35 from that at 122 cm⁻¹ (63% Ba, 16% Ta and 12% O). The lowest vibration that adds 0.1 or more is at 90 cm⁻¹ (90% Ba), and adds 0.15. The polar vibrations' mean frequency, weighted by what each adds and taken over inverse squares, is 175 cm⁻¹.", "Optical vibrations at Γ, without the longitudinal shift, run from 90 to 774 cm⁻¹, and number 42. The lowest one's kinetic energy is 90% Ba, and the highest one's 100% O. With the field that a long polar wave brings, the highest frequency in any direction is 774 cm⁻¹."]}, "run_times": {"this_calculation": ["Our DFT code, PBE DFPT Γ-point phonons, permittivity and Born charges with their ground state (30 atoms, 36 k-points, 144-point k-mesh for the field's response in a reduced basis, spin-polarised): 1.8 h on 16 vCPUs (Intel Xeon)."]}}